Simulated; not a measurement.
{"formula": "SrCa2TeO6", "space_group": "R-3", "property": "electric field gradients and quadrupole couplings", "method": {"name": "r²SCAN", "program": "dft", "known_error": "In our tests on 74 crystals, 83 quadrupole couplings of various elements lay typically 10% from the measured ones, and within 25% four times in five, though small ones can be far off."}, "notes": ["The gradients are for atoms at rest. Vzz is the tensor's principal value of largest size. A coupling is the size of eQVzz/h, for the isotope's tabulated quadrupole moment Q (Stone, IAEA, INDC(NDS)-0833, 2021).", "Spin–orbit coupling is left out, which can move the gradients at and beside Te. In our tests it moved some heavy elements' by next to nothing, and Bi's in Bi₂Se₃ by over half.", "The remaining notes are on the crystal's structure and ground state.", "The gap in r²SCAN is typically 20 to 30% too narrow, by our tests."], "values": {"sites": {"Sr": {"Vzz_1e21_V_per_m2": 5.13, "asymmetry": 0.0, "isotope": "87Sr", "quadrupole_coupling_size_MHz": 37.8, "highest_NQR_line_MHz": 6.3}, "Ca": {"Vzz_1e21_V_per_m2": 3.45, "asymmetry": 0.0, "isotope": "43Ca", "quadrupole_coupling_size_MHz": 3.4, "highest_NQR_line_MHz": 0.729}, "Te": {"Vzz_1e21_V_per_m2": -1.89, "asymmetry": 0.0}, "O": {"Vzz_1e21_V_per_m2": 10.3, "asymmetry": 0.18, "Vzz_axis": "towards a neighbouring Te", "isotope": "17O", "quadrupole_coupling_size_MHz": 6.36, "highest_NQR_line_MHz": 1.9}}}, "structure": {"cell": {"a": 5.924, "c": 14.107}, "sites": [["Sr", "3a", 0, 0, 0], ["Ca", "6c", 0, 0, 0.2769], ["Te", "3b", 0, 0, 0.5], ["O", "18f", 0.0174, 0.2709, 0.5815]], "relaxed_in": "r²SCAN", "starting_structure": "a calculated one from the Open Quantum Materials Database"}, "ground_state": {"method": "r²SCAN", "program": "dft", "energy_above_hull_meV_per_atom": 87, "magnetic_order": "none"}, "notes_on_the_results": {"notes": ["By Löwdin's projections, O's p orbital along the axis of Vzz holds 1.51 electrons, and the two across it 1.78 each on average. These counts move charge from anions to cations, so they compare only between sites with like neighbours, and to about 0.03 electron. In our tests such counts followed large changes of a gradient, but not always those of about 10%."]}, "run_times": {"this_property": ["r²SCAN single point with electric field gradients (10 atoms, 7×7×7 k-mesh): 13 s on 4 vCPUs (AMD EPYC).", "r²SCAN single point (10 atoms, 7×7×7 k-mesh): 13 s on 4 vCPUs (AMD EPYC).", "Together these used 1.7 vCPU-minutes."]}}